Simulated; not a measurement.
{"title": "HF breaking the Ge–Si dimer bond of (*Ge)₂(*SiF)GeF, on Si₀.₅Ge₀.₅(100)-(2×1), with one F on each dimer atom", "sort": "cleavage of a dimer bond", "process": "chemical etching, by neutral molecules or atoms in a vacuum, with no ions, light or solvent", "equation": "(*Ge)₂(*SiF)GeF + HF(g) → (*Ge)₂GeF₂ + *SiHF", "notation": "A star marks an atom that is bound to the rest of the solid, a dot a dangling bond, and (g) one molecule or atom in the gas.", "surface": "Si₀.₅Ge₀.₅(100)-(2×1), with one F on each dimer atom. It was made from the H-ended face, with F in place of each H.", "molecules": ["HF, hydrogen fluoride"], "series": [{"series": "A molecule breaks one of a surface atom's bonds (the proton's relay: none; the surface: Si₀.₅Ge₀.₅(100)-(2×1), with one F on each dimer atom; the site: 1; the bond: to *SiF (a dimer bond); the atom's end groups: F; the atom's bonds to the solid: 3)", "what_changes": "the etchant", "here": "HF"}, {"series": "A molecule breaks one of a surface atom's bonds (the etchant: HF; the proton's relay: none; the surface: Si₀.₅Ge₀.₅(100)-(2×1), with one F on each dimer atom; the site: 1; the atom's end groups: F; the atom's bonds to the solid: 3; the kind of bond: one to the solid)", "what_changes": "the bond", "here": "to *SiF (a dimer bond)"}, {"series": "A molecule breaks one of a surface atom's bonds (the etchant: HF; the proton's relay: none; the atom's end groups: F; the atom's bonds to the solid: 3; the kind of bond: one to the solid)", "what_changes": "the surface and its site, and where an atom has unlike bonds the one that breaks", "here": "Si₀.₅Ge₀.₅(100)-(2×1), with one F on each dimer atom; site 1; (*Ge)₂(*SiF)GeF; bond to *SiF (a dimer bond)"}, {"series": "A molecule breaks one of a surface atom's bonds (the etchant: HF; the proton's relay: none; the surface: Si₀.₅Ge₀.₅(100)-(2×1), with one F on each dimer atom; the site: 1; the atom's end groups at first: F; the kind of bond: one to the solid; the earlier steps' gas: F₂)", "what_changes": "the number of earlier steps on that atom, and where an atom has unlike bonds the one that breaks", "here": "0, (*Ge)₂(*SiF)GeF, bond to *SiF (a dimer bond)"}, {"series": "A molecule breaks one of a surface atom's bonds (the etchant: HX; the proton's relay: none; the surface: Si₀.₅Ge₀.₅(100)-(2×1), with one X on each dimer atom; the site: atom 52, (*Ge)₂(*SiX)GeX; the bond: to *SiX (a dimer bond); the atom's end groups: X; the atom's bonds to the solid: 3)", "what_changes": "the halogen X", "here": "F"}], "method": {"slab": "The slab was cut from the bulk crystal, with 7 atomic layers and an H-capped back. The lowest 2 layers and their H are held. For this record DFT relaxed all but the 32 held atoms of the slab's 80 (Ge₂₈Si₂₈H₁₆F₈), in a periodic cell of 11.07 by 11.07 Å at 90° (1.22 nm²) that is 25 Å high.", "dft": "Plane-wave PAW DFT, with a cutoff of 570 eV (around which the plane waves fade out), a 2×2 mesh of k-points shifted from Γ by 0.5 and 0.5 of a step, Gaussian smearing of 0.01 eV and a dipole correction. Each gas is one molecule in a box, at the same cutoff. Structures were converged on r²SCAN+rVV10's own forces, to 0.03 eV/Å unless a doubt says otherwise, by our optimiser, in which a learned potential only chooses the next point. Each energy is then a single point with a search for lower electronic states, magnetic ones included. The values in HSE06-D3(BJ), rev-vdW-DF2, RPBE and ωB97M-V are such single points on r²SCAN+rVV10's structures, and not those methods' own minima or saddles. RPBE has no dispersion term, so can put a state that dispersion binds, as it does a large adsorbed molecule, far too high.", "search": "Paths were searched with the potential PET-MAD (PET-MAD-S 1.6, learned from r²SCAN without spin), with D3(BJ) added. From 1 choice of reacting atoms it relaxed 112 poses with the bonds half made, tried to climb from 16 of them to saddles, and drove the bonds from 10 other starts, and found 22 paths, repeats included. 3 of the lowest paths were then tried in DFT. The record gives one that runs downhill from the gas if there is one, and otherwise the lowest, preferring those without side reactions. Each saddle has a negative curvature in DFT, and was followed down on both sides. A lower path, or another reaction altogether, may exist. Any barrier between the gas and the path's start wasn't searched for in DFT. Beside those counts, a second search from 37 new starts, with another learned potential, offered DFT one further path. The lowest product was also sought by a second search, from new starts. DFT also relaxed an adsorbed form that an earlier search had met on this surface, for this step or another. That gave the adsorbed complex.", "zero_point_terms": "They are harmonic, from the vibrations of 10 atoms at and around the reacting bonds, with all the others held.", "warnings": "The optimiser's points go through the program's interface for dynamics, which can warn of a trajectory's energy whenever the search jumps to an unrelated structure. A real change of electronic state at a given structure shows against its single point, and is then listed as a doubt."}, "known_errors": ["Where 17 saddles from the same search were set against experiments, mostly for small molecules on silicon and metals, r²SCAN+rVV10's energy from the gas was off by 0.38 eV on average (70% of their mean size), and too low in 16. Against seven measured activation energies of eliminations from silanes, halodisilanes and germanes in the gas, r²SCAN+rVV10 with zero-point terms was off by 0.18 eV on average (8%), and missed our mark on the changes between like reactions (0.28 eV off, or about 100% of their mean size). On those molecules ωB97M-V (7%) and CCSD(T) (5%) met our marks. The highest step of one atom's removal didn't predict the measured activation energies of eight whole etches of Si and SiO₂, and missed our mark. Three of those, all by halogens or their atoms, had a stage for which no path to a stable product was found, and the other five were off by 0.8 eV on average (about 80%).", "In a random 44 steps with a whole barrier, a harder search from another seed moved that by a mean 0.04 eV (3%), and lowered no highest saddle by over 0.05 eV, but in two it found only a barrier 0.3 or 0.5 eV (5 or 48%) higher. Of eight with a partial or stray path, it lowered one by 1.05 eV (75% of those barriers' mean). Of 11 with no barrier, it gave a saddle in one. ", "Energies are electronic ones, extrapolated to no smearing, with no zero-point, thermal or entropy terms and no spin–orbit coupling. They hold for this slab and coverage, and the slab's size wasn't varied for this case."], "doubts": ["The alloy is one random arrangement, with each layer half Ge and every dimer Si–Ge, whereas Ge gathers at a real face."], "reacting_bonds": {"mechanism_searched": "The reacting Ge atom gains F, and the Si atom from which it parts gains H.", "site_and_mechanism": "directly", "bonds_to_form": ["Ge52–F81", "Si49–H82"], "bonds_to_break": ["F81–H82", "Ge52–Si49"]}, "outcome": "One saddle was found on the path.", "values": [{"quantity": "barrier", "definition": "The energy of the saddle less that of the adsorbed complex. The path itself starts 0.11 eV above the latter, and no barrier between those two was calculated.", "eV": {"r²SCAN+rVV10": 1.69, "HSE06-D3(BJ)": 1.72, "rev-vdW-DF2": 1.54, "RPBE": 1.56, "ωB97M-V": 1.85}, "agreement": "The slab's 4 methods with dispersion span 0.31 eV, or 18% of r²SCAN+rVV10's value.", "zero_point_term_to_add_eV": {"r²SCAN+rVV10": -0.08}}, {"quantity": "saddle's energy from the gas", "definition": "The energy of the saddle less that of the reactants apart. It's negative where the saddle lies below the gas's level.", "eV": {"r²SCAN+rVV10": 1.11, "HSE06-D3(BJ)": 1.25, "rev-vdW-DF2": 1.05, "RPBE": 1.43, "ωB97M-V": 1.29}, "agreement": "The slab's 4 methods with dispersion agree on the sign, and span 0.24 eV, or 22% of r²SCAN+rVV10's value. RPBE, without dispersion, has the same sign as r²SCAN+rVV10.", "zero_point_term_to_add_eV": {"r²SCAN+rVV10": 0.0}}, {"quantity": "reverse barrier", "definition": "The energy of the saddle less that of the path's end.", "eV": {"r²SCAN+rVV10": 2.02, "HSE06-D3(BJ)": 1.89, "rev-vdW-DF2": 1.76, "RPBE": 1.65, "ωB97M-V": 2.22}, "agreement": "The slab's 4 methods with dispersion span 0.46 eV, or 23% of r²SCAN+rVV10's value.", "zero_point_term_to_add_eV": {"r²SCAN+rVV10": -0.02}}, {"quantity": "adsorption energy", "definition": "The energy of the adsorbed complex less that of the reactants apart. It's negative where the gas binds, before it reacts. Only places near the reacting sites were searched.", "eV": {"r²SCAN+rVV10": -0.58, "HSE06-D3(BJ)": -0.47, "rev-vdW-DF2": -0.49, "RPBE": -0.13, "ωB97M-V": -0.56}, "agreement": "The slab's 4 methods with dispersion agree on the sign, and span 0.11 eV, or 19% of r²SCAN+rVV10's value. RPBE, without dispersion, has the same sign as r²SCAN+rVV10.", "zero_point_term_to_add_eV": {"r²SCAN+rVV10": 0.07}}, {"quantity": "reaction energy", "definition": "The energy of the path's end less that of the reactants apart. It's negative where the step releases energy. The product is the minimum in which this path ends, and may not be the lowest.", "eV": {"r²SCAN+rVV10": -0.91, "HSE06-D3(BJ)": -0.64, "rev-vdW-DF2": -0.72, "RPBE": -0.21, "ωB97M-V": -0.93}, "agreement": "The slab's 4 methods with dispersion agree on the sign, and span 0.29 eV, or 32% of r²SCAN+rVV10's value. RPBE, without dispersion, has the same sign as r²SCAN+rVV10.", "zero_point_term_to_add_eV": {"r²SCAN+rVV10": 0.02}}], "rate_constants": {"about": "log₁₀ of rates in s⁻¹ over one saddle at one site, by harmonic transition-state theory. Each takes its method's energies, and r²SCAN+rVV10's quantum vibrations of the atoms that the zero-point terms cover, with those under 50 cm⁻¹ raised to that. The spread is that of the methods with dispersion. It isn't the whole error, since tunnelling, other paths, anharmonic motion and the other atoms' entropy are left out. None is given where a barrier is too low for the theory, or from a molecule that the method binds by under 3kT. They haven't been checked against measurements, and aren't rates of growth or etching.", "tables": [{"of": "From the gas over the saddle. It's for a free site and an ideal gas at 1 Torr, and holds while adsorbed molecules mostly desorb again. None is given where they would mostly fill the site.", "rates": [{"celsius": 25, "log10_per_second": {"r²SCAN+rVV10": -15.3, "HSE06-D3(BJ)": -17.7, "rev-vdW-DF2": -14.3, "RPBE": -20.8, "ωB97M-V": -18.4}, "spread_in_decades": 4.1}, {"celsius": 250, "log10_per_second": {"r²SCAN+rVV10": -7.4, "HSE06-D3(BJ)": -8.8, "rev-vdW-DF2": -6.8, "RPBE": -10.5, "ωB97M-V": -9.1}, "spread_in_decades": 2.3}, {"celsius": 600, "log10_per_second": {"r²SCAN+rVV10": -3.1, "HSE06-D3(BJ)": -3.9, "rev-vdW-DF2": -2.7, "RPBE": -4.9, "ωB97M-V": -4.1}, "spread_in_decades": 1.4}]}, {"of": "From the adsorbed complex over the saddle. The molecule can desorb instead, so this doesn't rank gases by how readily they react.", "rates": [{"celsius": 25, "log10_per_second": {"r²SCAN+rVV10": -14.5, "HSE06-D3(BJ)": -15.0, "rev-vdW-DF2": -12.0, "RPBE": null, "ωB97M-V": -17.3}, "spread_in_decades": 5.3}, {"celsius": 250, "log10_per_second": {"r²SCAN+rVV10": -2.7, "HSE06-D3(BJ)": -3.1, "rev-vdW-DF2": -1.3, "RPBE": null, "ωB97M-V": -4.4}, "spread_in_decades": 3.1}, {"celsius": 600, "log10_per_second": {"r²SCAN+rVV10": 3.5, "HSE06-D3(BJ)": 3.3, "rev-vdW-DF2": 4.4, "RPBE": null, "ωB97M-V": 2.5}, "spread_in_decades": 1.9}]}, {"of": "Backwards from the path's end over the saddle.", "rates": [{"celsius": 25, "log10_per_second": {"r²SCAN+rVV10": -21.0, "HSE06-D3(BJ)": -18.8, "rev-vdW-DF2": -16.6, "RPBE": -14.7, "ωB97M-V": -24.4}, "spread_in_decades": 7.8}, {"celsius": 250, "log10_per_second": {"r²SCAN+rVV10": -6.3, "HSE06-D3(BJ)": -5.0, "rev-vdW-DF2": -3.8, "RPBE": -2.7, "ωB97M-V": -8.2}, "spread_in_decades": 4.4}, {"celsius": 600, "log10_per_second": {"r²SCAN+rVV10": 1.5, "HSE06-D3(BJ)": 2.3, "rev-vdW-DF2": 3.0, "RPBE": 3.7, "ωB97M-V": 0.4}, "spread_in_decades": 2.6}]}]}, "notes": ["A separate search over sites and conformers found no product of this equation alone that lies more than 0.05 eV below this path's."], "states": {"about": "All of these are r²SCAN+rVV10's, unless a key names another method. An atom's number is its place in the cell, and a bonded neighbour is any atom within about 1.3 times the sum of the covalent radii, which at a saddle can be a mere contact. Energies count from the surface before the step, with any arriving gas far away. An imaginary wavenumber is from DFT's curvature along a direction that the optimiser's model gave, so its size is a lower limit. Stiff vibrations are the harmonic ones above 1300 cm⁻¹, of the atoms around the reacting bonds alone. Bader's charges are left out where their basins were doubtful, and on a slab with covalent bonds between like atoms, where their signs can mislead. Löwdin's are on another scale, and are too positive by the electrons that their orbitals miss, as their mean shows. A slab's gap and edges are those of the whole thin slab at its k-points, surface states and underside included, so they aren't the material's own. Those points omit Γ, so they can overstate even the slab's gap, and serve only to compare states. Where a molecule has no bound empty level, its LUMO is a state of its box. The dipole is the whole cell's, and is positive where its positive end is on top.", "in_order": [{"state": "the surface before the step", "is": "a minimum", "lengths_Å": {"Ge52–Si49": 2.47}, "bonded_neighbours_Å": {"Si49": "F73 1.59, Si42 2.36, Ge41 2.39, Ge52 2.47", "Ge52": "F76 1.74, Ge44 2.44, Ge45 2.45, Si49 2.47"}, "loewdin_charges_e": {"Si49": 0.76, "Ge52": 0.58, "mean of all atoms": 0.04}, "gap_eV": {"r²SCAN+rVV10": 1.4, "HSE06-D3(BJ)": 1.82}, "band_edges_from_the_vacuum_eV": {"r²SCAN+rVV10": {"highest_filled": -7.02, "lowest_empty": -5.61}, "HSE06-D3(BJ)": {"highest_filled": -7.36, "lowest_empty": -5.54}}, "dipole_e_Å": -1.38}, {"state": "the arriving gas", "is": "a molecule of HF", "lengths_Å": {"F81–H82": 0.92}, "stiff_vibrations_per_cm": [4095], "bonded_neighbours_Å": {"F81": "H82 0.92", "H82": "F81 0.92"}, "loewdin_charges_e": {"F81": -0.46, "H82": 0.53, "mean of all atoms": 0.04}, "homo_lumo_gap_eV": {"r²SCAN+rVV10": 9.73, "HSE06-D3(BJ)": 10.74}}, {"state": "the adsorbed complex", "is": "a minimum off the path, the lowest that was found with the gas whole, which may lie at another site", "energy_eV": -0.58, "lengths_Å": {"F81–H82": 0.94, "H82–F80": 1.67, "F81–Ge45": 3.03}, "stiff_vibrations_per_cm": [3593], "bonded_neighbours_Å": {"Ge45": "Si53 2.39, Si37 2.42, Si40 2.43, Ge52 2.44", "F80": "Ge56 1.79", "F81": "H82 0.94", "H82": "F81 0.94"}, "loewdin_charges_e": {"Ge45": -0.09, "F80": -0.46, "F81": -0.47, "H82": 0.49, "mean of all atoms": 0.04}, "gap_eV": {"r²SCAN+rVV10": 1.4, "HSE06-D3(BJ)": 1.82}, "dipole_e_Å": -1.27}, {"state": "the path's start", "is": "a minimum", "energy_eV": -0.47, "lengths_Å": {"Ge52–F81": 3.08, "Si49–H82": 3.38, "F81–H82": 0.94, "Ge52–Si49": 2.48}}, {"state": "the saddle", "is": "a saddle", "energy_eV": 1.11, "lengths_Å": {"Ge52–F81": 2.1, "Si49–H82": 2.17, "F81–H82": 1.0, "Ge52–Si49": 3.17}, "angles_deg": {"H82–F81–Ge52": 85, "Si49–Ge52–F81": 69, "F81–H82–Si49": 161, "Ge52–Si49–H82": 45}, "imaginary_wavenumber_per_cm": 197, "stiff_vibrations_per_cm": [2551], "bonded_neighbours_Å": {"Si49": "F73 1.61, Si42 2.37, Ge41 2.41", "Ge52": "F76 1.77, F81 2.10, Ge44 2.42, Ge45 2.42", "F81": "H82 1.00, Ge52 2.10", "H82": "F81 1.00"}, "loewdin_charges_e": {"Si49": 0.52, "Ge52": 0.79, "F81": -0.35, "H82": 0.4, "mean of all atoms": 0.04}, "gap_eV": {"r²SCAN+rVV10": 1.37, "HSE06-D3(BJ)": 1.79}, "dipole_e_Å": -1.23}, {"state": "the path's end", "is": "a minimum", "energy_eV": -0.91, "lengths_Å": {"Ge52–F81": 1.73, "Si49–H82": 1.48, "F81–H82": 2.45, "Ge52–Si49": 4.21}, "stiff_vibrations_per_cm": [2260], "bonded_neighbours_Å": {"Si49": "H82 1.48, F73 1.61, Si42 2.36, Ge41 2.39", "Ge52": "F81 1.73, F76 1.75, Ge44 2.42, Ge45 2.42", "F81": "Ge52 1.73", "H82": "Si49 1.48"}, "loewdin_charges_e": {"Si49": 0.86, "Ge52": 1.08, "F81": -0.46, "H82": -0.03, "mean of all atoms": 0.04}, "gap_eV": {"r²SCAN+rVV10": 1.49, "HSE06-D3(BJ)": 1.91}, "dipole_e_Å": -1.3}]}, "structures": {"about": "Positions in Å of the reacting groups and the atoms that hold them, with the vacuum along +z. The minima and saddles are r²SCAN+rVV10's. The slab is periodic in its plane, so two bonded atoms may be printed a cell apart.", "the path's start": "Ge41 4.22 4.11 13.95; Si42 6.96 6.85 13.85; Ge44 6.84 1.41 13.94; Ge45 9.66 4.21 13.90; Si49 6.03 5.11 15.15; Ge52 7.75 3.32 15.15; F73 5.52 5.57 16.58; F76 8.21 2.81 16.75; F81 8.21 5.64 17.12; H82 8.15 6.56 17.34", "the saddle": "Ge41 4.25 4.14 14.00; Si42 6.93 6.83 13.86; Ge44 6.77 1.33 13.88; Ge45 9.73 4.29 13.79; Si49 6.03 5.15 15.27; Ge52 8.22 2.87 15.05; F73 5.34 5.91 16.52; F76 9.39 1.73 15.73; F81 7.88 3.37 17.06; H82 7.22 4.02 16.69", "the path's end": "Ge41 4.21 4.12 13.97; Si42 6.95 6.87 13.83; Ge44 6.80 1.33 13.90; Ge45 9.73 4.26 13.81; Si49 5.47 5.70 15.24; Ge52 8.40 2.69 15.10; F73 4.38 6.81 15.66; F76 9.58 1.54 15.68; F81 7.79 3.40 16.55; H82 6.07 5.15 16.47"}, "run_times": ["r²SCAN+rVV10 relaxation, with the learned potential PET-MAD choosing the steps, 8 runs (80 to 82 atoms): 42 to 210 s each on 16 vCPUs (AMD EPYC, Intel Xeon).", "r²SCAN+rVV10 single point, with a search for lower electronic states, 11 runs (80 to 82 atoms): 64 to 220 s each on 16 vCPUs (AMD EPYC, Intel Xeon).", "search for the step's paths with the learned potential PET-MAD and D3(BJ) (82 atoms): 2,523 s on 16 vCPUs (AMD EPYC).", "starts for a second search with the learned potential PET-MAD and D3(BJ) (82 atoms): 230 s on 8 vCPUs (AMD EPYC).", "searches for saddles and their ends with a learned potential, and not DFT (82 atoms): 18 s on one shared H100.", "single points on a second search's paths with the learned potential PET-MAD and D3(BJ) (82 atoms): 28 s on 4 vCPUs (AMD EPYC).", "r²SCAN+rVV10 relaxation of a molecule in the DFT code, with the learned potential PET-MAD choosing the steps (2 atoms): 11 s on 8 vCPUs (AMD EPYC).", "r²SCAN+rVV10 single point of a molecule in the DFT code, with a search for lower electronic states (2 atoms): 17 s on 8 vCPUs (AMD EPYC).", "r²SCAN+rVV10 search for saddles and their ends in the DFT code, with the learned potential PET-MAD choosing the steps (82 atoms): 1,040 s on 16 vCPUs (Intel Xeon).", "search for the lowest product with the learned potential PET-MAD and D3(BJ) (82 atoms): 256 s on 16 vCPUs (AMD EPYC).", "first guesses at the step's saddles with the learned potential PET-MAD and D3(BJ) (82 atoms): 245 s on 16 vCPUs (AMD EPYC).", "relaxations with a learned potential, and not DFT (82 atoms): 35 s on one shared H100.", "checks of the proposed structures with the learned potential PET-MAD and D3(BJ) (82 atoms): 15 s on 8 vCPUs (AMD EPYC).", "rev-vdW-DF2 single point of a molecule in the DFT code, with a search for lower electronic states (2 atoms): 9 s on 8 vCPUs (AMD EPYC).", "RPBE single point of a molecule in the DFT code, with a search for lower electronic states (2 atoms): 6 s on 8 vCPUs (AMD EPYC).", "HSE06-D3(BJ) single point of a molecule in the DFT code, with a search for lower electronic states (2 atoms): 12 s on 8 vCPUs (AMD EPYC).", "ωB97M-V single point of a molecule in the DFT code, with a search for lower electronic states (2 atoms): 30 s on 8 vCPUs (AMD EPYC).", "rev-vdW-DF2 single point, with a search for lower electronic states (80 atoms): 61 s on 16 vCPUs (AMD EPYC).", "RPBE single point, with a search for lower electronic states (80 atoms): 67 s on 16 vCPUs (AMD EPYC).", "HSE06-D3(BJ) single point, with a search for lower electronic states (80 atoms): 24 s on one H200.", "ωB97M-V single point, with a search for lower electronic states (80 atoms): 57 s on one H200.", "rev-vdW-DF2 single points on 3 structures in the DFT code, with a search for lower electronic states (82 atoms): 181 s on 16 vCPUs (AMD EPYC).", "RPBE single points on 3 structures in the DFT code, with a search for lower electronic states (82 atoms): 155 s on 16 vCPUs (AMD EPYC).", "HSE06-D3(BJ) single points on 3 structures in the DFT code, with a search for lower electronic states (82 atoms): 63 s on one H100.", "ωB97M-V single points on 3 structures in the DFT code, with a search for lower electronic states (82 atoms): 187 s on one H100.", "r²SCAN+rVV10 force constants by finite differences in the DFT code, 4 runs (80 to 82 atoms): 634 to 1,167 s each on 16 vCPUs (AMD EPYC).", "r²SCAN+rVV10 force constants by finite differences in the DFT code (2 atoms): 25 s on 8 vCPUs (AMD EPYC)."]}